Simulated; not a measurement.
{"formula": "RbPaOS2", "space_group": "P2_1/m", "property": "relaxed structure and formation energy", "method": {"name": "r²SCAN+rVV10", "program": "dft", "known_error": "On compounds of Pa to Cm in our tests, with or without rVV10, it missed over 50 measured formation enthalpies by 0.07 to 0.08 eV per atom and 147 volumes by 2.2% on average. Its competing phases and elements may have used any of our builds. Put on one zero, their energies agreed within 0.13 meV per atom in nine of ten, but about one magnetic run in fifty ended in another state."}, "notes": ["A learned potential took the relaxation's first steps, and DFT finished it. No distortion of lower symmetry was looked for, except any that an order of spins or orbitals brings, so the crystal may be unstable against one.", "The values with spin–orbit coupling rest on a further run, with no atom moved. All the others leave it out. With Pa to Cm we haven't tested the coupling's effect on the formation energy against measurement, and it can differ much between functionals and between programs.", "The hull is built from a list of measured and predicted phases of these elements, in the same method. Most of those were relaxed by a learned potential and then loosely by DFT, which in a few left the potential's cell as it was.", "In our tests the cohesive energies of Th to Cm missed by up to 1 eV per atom.", "A label such as S1 counts that element's sites, in the structure's order.", "Our list of phases has no other structure of this formula, so none was compared.", "Few compounds of Pa have been made, so a missing competing phase is likelier than usual.", "Protactinium has no stable isotope, so this crystal is radioactive.", "The gap in r²SCAN+rVV10 is typically 20 to 30% too narrow, by our tests.", "With spin–orbit coupling a gap in r²SCAN+rVV10 is usually too narrow, so it needn't be nearer the real one than the gap without."], "structure": {"cell": {"a": 7.701, "b": 4.134, "c": 8.853, "beta": 105.75}, "sites": [["Rb", "2e", 0.1973, 0.25, 0.3101], ["Pa", "2e", 0.3085, 0.25, 0.8208], ["O", "2e", 0.0572, 0.25, 0.7656], ["S", "2e", 0.6592, 0.25, 0.3639], ["S", "2e", 0.6762, 0.25, 0.9615]], "relaxed_in": "r²SCAN+rVV10", "before_relaxation": {"source": "a calculated one from the Alexandria database", "space_group": "P2_1/m", "cell": {"a": 7.945, "b": 4.16, "c": 9.098, "beta": 106.77}, "sites": [["Rb", "2e", 0.1974, 0.25, 0.3087], ["Pa", "2e", 0.3104, 0.25, 0.8226], ["O", "2e", 0.0618, 0.25, 0.7668], ["S", "2e", 0.6576, 0.25, 0.3559], ["S", "2e", 0.6691, 0.25, 0.965]]}}, "values": {"formation_energy_eV_per_atom": -2.304, "energy_above_hull_meV_per_atom": 56, "cohesive_energy_eV_per_atom": 5.64, "band_gap_eV": 2.52, "gap_is_direct": false, "least_direct_gap_eV": 2.54, "density_g_per_cm3": 4.86, "volume_Å3_per_atom": 27.13, "magnetic_order": "none", "formation_energy_with_spin_orbit_eV_per_atom": -2.314, "band_gap_with_spin_orbit_eV": 2.35, "least_direct_gap_with_spin_orbit_eV": 2.45, "dimensions_of_bonding": 3, "is_polar": false, "nearest_neighbours_Å": {"Pa–O": 1.86, "Pa–S": 2.69, "Rb–O": 2.8}, "neighbours": {"Rb": "2 O at 2.80 Å (95° apart) and 5 S (1 at 3.46, 2 at 3.48 and 2 at 3.50 Å)", "Pa": "1 O at 1.86 Å and 5 S (2 at 2.69, 1 at 2.77 and 2 at 2.81 Å) [PaOS₅ octahedron, uneven bonds, angles 81 to 100°]", "O": "1 Pa at 1.86 Å and 2 Rb at 2.80 Å", "S1": "2 Pa at 2.69 Å (100° apart) and 3 Rb (1 at 3.46 and 2 at 3.48 Å)", "S2": "3 Pa (1 at 2.77 and 2 at 2.81 Å) and 2 Rb at 3.50 Å"}, "lowest_mixture_of_other_formulas": [{"formula": "RbPaS3", "space_group": "Pm-3m", "share_of_atoms": 0.4, "formation_energy_eV_per_atom": -1.804, "structure_is_from": "OQMD"}, {"formula": "Rb3PaS4", "space_group": "P2/c", "share_of_atoms": 0.32, "formation_energy_eV_per_atom": -1.719, "structure_is_by_analogy": true}, {"formula": "Pa2O5", "space_group": "R-3m", "share_of_atoms": 0.28, "formation_energy_eV_per_atom": -3.888, "structure_is_from": "our own calculations"}], "energy_above_that_mixture_meV_per_atom": 56}, "notes_on_the_results": {"notes": ["Through its 1 O and 5 S, Pa shares edges with 4 Pa. That count leaves out Rb.", "The formation energy is relative to bcc Rb, tetragonal Pa, O₂ molecules and orthorhombic S₈.", "No moments survive from a start with parallel spins.", "The band gap is indirect, from the zone-boundary point k = (0.5, 0, 0) to a point near k = (0.23, 0.17, 0.04). The least direct gap lies at the zone-boundary point k = (0.5, 0, 0). Here k is in the reciprocal axes of the conventional cell."]}, "run_times": {"relaxation_and_ground_state": ["The learned potential PET-MAD, first guess at the structure, which DFT may not use (10 atoms): 11 s on 4 vCPUs (AMD EPYC).", "r²SCAN+rVV10 single point, 2 runs (10 atoms): 5 s (24 k-points) and 9 s (36 k-points, spin-polarised) on 4 vCPUs (AMD EPYC).", "r²SCAN+rVV10 single point (10 atoms, 144 k-points): 6 s on 16 vCPUs (AMD EPYC).", "r²SCAN+rVV10 relaxation (10 atoms, 36 k-points, 8 steps): 6 s on 16 vCPUs (AMD EPYC).", "r²SCAN+rVV10 single point with band energies (10 atoms, 36 k-points, bands at 98 k-points): 14 s on 16 vCPUs (Intel Xeon).", "r²SCAN+rVV10 single point with band energies, 2 runs (10 atoms, 36 k-points): 7 s (bands at 22 k-points) and 11 s (bands at 32 k-points) on 4 vCPUs.", "r²SCAN+rVV10+SOC single point with band energies, 2 runs (10 atoms, 24 k-points): 6 s (with a search for the band edges over many further k-points) and 11 s (bands at 14 k-points) on 16 vCPUs.", "Together these used 14 vCPU-minutes."]}}